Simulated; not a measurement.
{"formula": "BaZnSn3", "space_group": "I4mm", "property": "optical response and colour of a metal", "method": {"name": "r²SCAN", "program": "dft", "known_error": "In our tests on 21 metals, its reflectance near 633 nm missed the measured one by 4 percentage points in the median, but by 19 to 28 in copper, TiN and AuAl₂, and in an earlier test by 38 in VN."}, "notes": ["The spectrum is that of independent particles, without local fields or spin–orbit coupling. The free electrons' damping isn't calculated, but taken as 0.1 eV. The transitions between bands are smeared by 0.1 eV, and their lifetimes, which would smooth peaks and dips, are left out.", "A reflectance is a flat surface's at normal incidence, and the colour is that of its mirror reflection in daylight. They and ε are means over polarisations. The film is free-standing and has that mean ε, and the sunlight is AM1.5G. The sphere is far smaller than the wavelength, and a value for a range is a mean over photon energy.", "The lowest plasmon is taken as the first energy at which ε₁ rises through zero with an ε₂ under 2, or under 5 if that zero is sharp. The strongest peak of energy loss can lie far higher. Over 8 eV ε₁ often grazes zero, so the plasmon can be many eV wide, and another zero could have counted. Its energy hasn't been tested against measurement.", "The remaining notes are on the crystal's structure and ground state.", "r²SCAN puts grey tin, the reference for Sn, about 0.1 eV per atom too far below white tin, the metal (against the real difference in Mehl et al., arXiv:2010.07168). So a metal's formation energy can be about 0.1 eV too high for each Sn atom, as our fit to measured intermetallics also finds, with a wide scatter. That changes its energy above the hull only where elemental Sn is a competing phase."], "structure": {"cell": {"a": 5.164, "c": 10.76}, "sites": [["Ba", "2a", 0, 0, 0], ["Zn", "2a", 0, 0, 0.3568], ["Sn", "2a", 0, 0, 0.6068], ["Sn", "4b", 0, 0.5, 0.2518]], "relaxed_in": "r²SCAN", "starting_structure": "a calculated one from the Alexandria database"}, "values": {"unscreened_plasma_energy_of_free_electrons_eV": 5.71, "least_unscreened_plasma_energy_over_polarisations_eV": 2.09, "polarisation_of_plasmon_and_onset": "across c", "lowest_plasmon_eV": 11.33, "interband_onset_eV": null, "reflectance_percent": {"450 nm": 59, "550 nm": 59, "633 nm": 55, "650 nm": 55}, "permittivity_at_633_nm": {"ε1": 4.4, "ε2": 23}, "interband_ε2": {"0.5 eV": 41, "0.75 eV": 15, "1 eV": 11, "1.25 eV": 10, "1.5 eV": 18, "2 eV": 23, "3 eV": 19, "5 eV": 4.9}, "colour_CIELAB": {"L*": 81, "a*": -3, "b*": -1, "C*": 3}, "sunlight_absorbed_by_an_opaque_piece_percent": 38, "daylight_through_a_10_nm_film_percent": 17, "width_of_hyperbolic_range_eV": 0.63, "absorption_of_a_small_sphere_in_water_um2_per_um3": {"400 to 700 nm": 12, "700 to 1350 nm": 5.0}, "mean_interband_ε2_from_800_to_2500_nm": 16}, "ground_state": {"method": "r²SCAN", "program": "dft", "energy_above_hull_meV_per_atom": 43, "magnetic_order": "none"}, "notes_on_the_results": {"notes": ["The free electrons' plasma energy is 5.71 eV (6.8 across c and 2.1 along c). The plasmon is given for light polarised across c, where the crystal conducts best. With the transitions between bands, the lowest plasmon lies at 11.33 eV, where that polarisation's ε₁ rises through zero and ε₂, with the free electrons' part, is 0.43.", "Up to 8 eV, the mean ε₂ of the transitions between bands has a local peak of 26 at 2.2 eV. For light polarised across c, the ε₂ of the transitions between bands is already over 1 at 0.3 eV, the lowest energy that is looked at, so no onset is given. A clear window, in which it stays under 1 just above the plasmon, is looked for only where the plasmon lies under 5 eV.", "At 633 nm, by axis, ε is −1.2 + 23i across c and 16 + 24i along c. Depending on the polarisation, it reflects 57% across c and 52% along c, a contrast of 5 points.", "The absorption of a small sphere of it in water has no strong, clear peak between 0.5 and 5 eV, but rises to 100 μm² per μm³ by 5 eV. The sphere's plasmon needs ε₁ near −3.5 and a small ε₂.", "From 0.65 eV to 1.28 eV the crystal is hyperbolic: ε₁ is negative for one polarisation and positive for another, and in both larger in size than ε₂. The loss matters least at 1.06 eV, where ε is −32 + 15i across c and 20 + 9.3i along c. Its lower end is set by the positive ε₁, and just beyond it ε is 9.3 + 9.6i along c. Its upper end is set by the negative ε₁, and just beyond it ε is −12 + 13i across c."]}, "run_times": {"this_property": ["r²SCAN single point with independent-particle optics (5 atoms, 400 k-points, 200-point k-mesh for the optics, 79 bands, k·p interpolation between the k-points): 51 s on 4 vCPUs (AMD EPYC)."]}}